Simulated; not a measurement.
{"formula": "YRuAl11", "space_group": "C2/m", "property": "Bader charges", "method": {"name": "r²SCAN, with Bader's analysis of the density", "program": "our DFT code", "known_error": "In our tests on over 100 crystals, our DFT code's and VASP's mean charges of an element differed by 0.01 e in the median, and by about 0.3 e at most, in perchlorates, where our DFT code's match a calculation with all the electrons."}, "notes": ["Sites are numbered by element in the order of the structure's list, and are given only where an element's atoms differ by 0.05 e or more.", "A Bader charge is not an oxidation state: in a salt it's usually smaller, and in an alloy it also counts how the atoms share the space.", "Our own script averages the atoms' charges, and gives any maximum of the density on a bond between two like atoms of a non-metal or metalloid to those atoms.", "Electrons between the atoms, as in an electride, count as an atom's unless the density has a maximum there."], "values": {"mean_charges_e": {"Y": 1.57, "Ru": -4.89, "Al": 0.3}, "charges_of_unlike_sites_e": {"Al1": 0.98, "Al2": -0.27, "Al3": 0.28, "Al4": 0.44}, "mean_basin_volumes_Å3": {"Y": 16.4, "Ru": 36.1, "Al": 14.8}}, "structure": {"cell": {"a": 5.189, "b": 12.604, "c": 7.042, "beta": 110.63}, "sites": [["Y", "2a", 0, 0, 0], ["Ru", "2d", 0, 0.5, 0.5], ["Al", "2c", 0, 0, 0.5], ["Al", "4e", 0.25, 0.25, 0], ["Al", "8j", 0.1077, 0.3916, 0.225], ["Al", "8j", 0.1869, 0.1736, 0.3591]], "relaxed_in": "r²SCAN", "starting_structure": "a calculated one from the Alexandria database"}, "ground_state": {"method": "r²SCAN", "program": "our DFT code", "energy_above_hull_meV_per_atom": 62, "magnetic_order": "none"}, "run_times": {"this_property": ["Our DFT code, r²SCAN single point with Bader charges (13 atoms, 450 k-points): 29 s on 16 vCPUs (AMD EPYC)."]}}